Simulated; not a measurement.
{"formula": "CrBO3", "space_group": "R-3c", "property": "lattice thermal conductivity", "of": {"temperature_K": 300}, "method": {"name": "the phonons' Boltzmann equation with three-phonon, four-phonon and isotope scattering but none by spins, and wave-like tunnelling between branches, on forces from r²SCAN+U", "program": "The DFT code, phono3py 4.13 and FourPhonon 1.3, with our own scripts for the force constants", "known_error": "In our test of r²SCAN near 300 K on 44 crystals that are bonded in three dimensions, it lay typically 13% above single crystals' measured values and 50% above polycrystals', and one in ten was off by a factor of 2. None of those was a metal or a magnet, or held hydrogen."}, "notes": ["The crystal is taken as perfectly ordered, and any mixing of its elements on one kind of site, as in a solid solution, would usually lower the conductivity, and greatly if their masses differ widely.", "The conductivity is a mean over directions, for the perfect lattice as it is at 0 K, whether or not that survives to this temperature.", "The force constants were fitted to the forces in 96 randomly displaced supercells, with Born charges found by perturbation theory with PBEsol+U, on the crystal as relaxed in that, with a U of 2.8 eV on Cr.", "The forces are those of the ferromagnetic state that was calculated, at 0 K. Heat that the spins carry is left out, and so is their scattering of phonons. That scattering would lower the lattice's part, above all where the spins are disordered. In our test at 300 K, MnF₂, MnO and MnTe, and NiO and Fe₂O₃ with a U, came out at 0.7 to 1.4 times their measured conductivities, but Cr₂O₃ at 3.4 times.", "The strongest bonds set the cubic forces' share, which says little of a loosely held atom.", "The carriers' medians are weighted by the heat that each mode carries, and that of the free path needn't be the product of the other two. These medians follow whichever modes still carry the heat, so more scattering can raise them.", "Branches are counted from the lowest at each wavevector.", "The phonons' mesh has 1,089 wavevectors, and a listed mode's share of the heat is that of all its equivalent wavevectors together. The modes nearest Γ also stand for the longer waves that the mesh misses, so their shares, and those of the lowest frequencies, depend on the mesh.", "Tunnelling between branches is in the conductivity, and is left out of the shares of the heat and of the medians.", "The grains' walls are taken to scatter every phonon. The values by axis within one grain have the bulk crystal's tunnelling.", "The heat capacity and the diffusivity too are the vibrations' alone.", "Wavevectors q are in the reciprocal axes of the conventional cell.", "The remaining notes are on the crystal's structure and ground state.", "In our tests on oxides, the gap in r²SCAN with a U missed measured ones by 0.5 eV on average, and was about as often too wide as too narrow.", "r²SCAN+U can choose the wrong magnetic order, or give one to a crystal that really has none."], "caution": "The crystal's structure or ground state is in some doubt; see the notes after the results.", "values": {"conductivity_W_per_m_K": 49, "conductivity_by_axis_W_per_m_K": {"a": 51, "b": 51, "c": 46}, "isotopically_pure_conductivity_W_per_m_K": 51, "conductivity_in_100_nm_grains_W_per_m_K": 26, "conductivity_by_axis_within_one_100_nm_grain_W_per_m_K": {"a": 27, "b": 27, "c": 26}, "frequency_below_which_heat_is_carried_in_100_nm_grains_cm-1": {"50%": 187, "90%": 328}, "percent_of_heat_by_the_lowest_three_branches_in_100_nm_grains": 65, "lattice_thermal_diffusivity_mm2_per_s": 18, "isochoric_heat_capacity_MJ_per_m3_K": 2.81, "heat_carriers": {"median_free_path_nm": 74, "median_speed_km_per_s": 5.0, "median_lifetime_ps": 15, "percent_of_heat_capacity_that_carries_half_the_heat": 2.3}, "frequency_below_which_heat_is_carried_cm-1": {"50%": 148, "90%": 299}, "percent_of_heat_by_frequency_cm-1": {"0 to 50": 6, "50 to 100": 24, "100 to 150": 23, "150 to 200": 19, "200 to 250": 10, "250 to 300": 8, "300 to 350": 6, "over 350": 4}, "percent_of_heat_by_branch": {"1": 25, "2": 28, "3": 25, "4": 5, "5": 4, "6": 2, "7 to 30": 11}, "modes_that_carry_the_most_heat": [{"branch": 3, "at": "q = (1/11, 0, 0)", "equivalent_wavevectors": 6, "frequency_cm-1": 79, "speed_km_per_s": 10, "lifetime_ps": 40, "percent_of_heat": 3.9}, {"branch": 2, "at": "q = (1/11, 0, 0)", "equivalent_wavevectors": 6, "frequency_cm-1": 46, "speed_km_per_s": 6.2, "lifetime_ps": 100, "percent_of_heat": 3.7}, {"branch": 3, "at": "q = (0, 0, 1/3)", "equivalent_wavevectors": 2, "frequency_cm-1": 62, "speed_km_per_s": 7.9, "lifetime_ps": 120, "percent_of_heat": 2.5}, {"branch": 3, "at": "q = (0, 1/11, 1/3)", "equivalent_wavevectors": 6, "frequency_cm-1": 95, "speed_km_per_s": 8.5, "lifetime_ps": 35, "percent_of_heat": 2.1}, {"branch": 2, "at": "q = (1/11, 0, 1/3)", "equivalent_wavevectors": 6, "frequency_cm-1": 54, "speed_km_per_s": 5.0, "lifetime_ps": 84, "percent_of_heat": 1.8}, {"branch": 1, "at": "q = (1/11, 0, 1/3)", "equivalent_wavevectors": 6, "frequency_cm-1": 52, "speed_km_per_s": 4.9, "lifetime_ps": 86, "percent_of_heat": 1.7}, {"branch": 3, "at": "q = (1/11, 1/11, 1/3)", "equivalent_wavevectors": 12, "frequency_cm-1": 148, "speed_km_per_s": 9.2, "lifetime_ps": 15, "percent_of_heat": 1.7}, {"branch": 3, "at": "q = (1/11, 0, 1/3)", "equivalent_wavevectors": 6, "frequency_cm-1": 106, "speed_km_per_s": 9.7, "lifetime_ps": 22, "percent_of_heat": 1.7}], "heat_capacity_weighted_anharmonic_linewidth_percent_of_frequency": 0.53, "cubic_forces_at_classical_thermal_displacements_percent_of_harmonic": 12, "four_phonon_percent_of_heat_carrying_phonons_scattering": 3, "tunnelling_percent_of_conductivity": 1}, "structure": {"cell": {"a": 4.585, "c": 14.305}, "sites": [["Cr", "6b", 0, 0, 0], ["B", "6a", 0, 0, 0.25], ["O", "18e", 0.3, 0, 0.25]], "relaxed_in": "r²SCAN+U (U = 1 eV on Cr)", "starting_structure": "a measured one from the Crystallography Open Database"}, "ground_state": {"method": "r²SCAN+U", "program": "dft", "energy_above_hull_meV_per_atom": 0, "magnetic_order": "ferromagnetic", "kind_of_order_is_decided_in_this_method": false}, "notes_on_the_results": {"notes": ["The conductivity would be 3% higher without four-phonon scattering, and unchanged in the relaxation-time approximation.", "Our own correction for the longest sound waves, which phono3py's mesh samples poorly, gives 10% of the conductivity.", "By the fitted force constants, the lowest optical mode at Γ is 273 cm⁻¹, with 88% of its kinetic energy on O and 12% on Cr; and the lowest mode of the waves that double the cell, at q = (0, 0, 3/2), is 179 cm⁻¹, moving the atoms mostly perpendicular to c, with 45% of its kinetic energy on O and 45% on Cr.", "A separate calculation of its harmonic spectrum, by frozen waves, found no imaginary mode at its own wavevectors.", "The remaining notes are on the crystal's structure and ground state.", "The magnetic order is undecided, since the lowest states are too close to rank with confidence.", "The gap depends on the order: in r²SCAN+U and on the same k-points, another state, with opposed spins and no net moment, has a gap that is 0.26 eV wider."]}, "run_times": {"this_property": ["Drawing of randomly displaced supercells: 2 s on 4 vCPUs (AMD EPYC).", "r²SCAN+U single point, 76 runs (spin-polarised): from 7 s (40 atoms, 12 k-points) to 24 s (50 atoms, 16 k-points) on 16 vCPUs (AMD EPYC), summing to 17 min.", "r²SCAN+U single point, 24 runs (spin-polarised): from 10 s (30 atoms, 12 k-points) to 30 s (50 atoms, 6 k-points) on 4 vCPUs (AMD EPYC), summing to 8.3 min.", "PBEsol+U single point, 2 runs (10 atoms, spin-polarised): 5 s (100 k-points) and 7 s (448 k-points) on 4 vCPUs (AMD EPYC).", "PBEsol+U relaxation (10 atoms, 100 k-points, spin-polarised, 6 steps): 10 s on 4 vCPUs (AMD EPYC).", "PBEsol+U single point with band energies, 3 runs (10 atoms, 448 k-points, spin-polarised): from 10 s (bands at 19 k-points) to 12 s (bands at 91 k-points) on 4 vCPUs (AMD EPYC), summing to 33 s.", "PBEsol+U DFPT permittivity and Born charges with their ground state (10 atoms, 196 k-points, 256-point k-mesh for the field's response in a reduced basis, 1,008-point k-mesh for the sum of the electric susceptibility, spin-polarised): 1.7 min on 16 vCPUs (AMD EPYC).", "phono3py and FourPhonon, phonon Boltzmann transport with three-phonon scattering and randomly sampled four-phonon processes, after a fit of force constants to given forces (10 atoms, 1,089 three-phonon q-points): 4.0 min on 16 vCPUs (AMD EPYC).", "Together these used 6.6 vCPU-hours."]}}